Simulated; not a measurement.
{"material": "LaGaO₃/AgTaO₃ on AgTaO₃(001)", "family": "junctions of perovskite oxides", "design": {"substrate": "AgTaO3", "face": "001", "first": "LaGaO3", "second": "AgTaO3"}, "junction": "LaGaO₃/AgTaO₃ on AgTaO₃(001)", "structure": "perovskite", "substrate": "AgTaO₃", "face": "(001)", "method": {"program": "dft", "version": "0.2.0 for most permittivities and relaxations of superlattices", "settings": "PAW at 520 eV. Each layer is relaxed in r²SCAN as a strained bulk crystal. Its band edges are those of a dielectric-dependent hybrid, which is PBE0 with its share of exact exchange set once to the inverse of the layer's electronic permittivity in r²SCAN. r²SCAN adds the shifts from a finer k-mesh and from spin–orbit coupling. The potentials at the atoms of an r²SCAN superlattice line up the two layers, whose middles are held while the interfaces relax, and the barriers are the mean of its two interfaces'."}, "check_against_measurements": {"summary": "The barrier for holes was compared with five measured junctions (Schafranek et al., 2011; Treske et al., 2015; Baniecki et al., 2017; Kim et al., 2019; Hoffmann et al., 2026), which are too few for a verdict. Two of the five are photoemission values that their authors think 0.3 and 0.4 eV too small, and two more junctions were left out since laboratories disagree. Its mean error was 0.58 eV in a value, more than the measured values' mean size of 0.34 eV, and 0.43 eV in a change between two junctions, which beats predicting no change (0.73 eV) only through one of the five. Two barriers calculated as 1.1 eV were measured as 0.16 and 0.30 eV, and one calculated as −0.54 eV as 0.15 eV. HSE06, which hadn't been chosen beforehand, did better on the same five, with 0.37 eV in a value and 0.16 eV in a change. The barrier for electrons did worse than predicting no change, with a mean error of 1.2 eV on six junctions, whose values were derived from valence offsets and gaps, or from tunnelling fits that their authors call underestimates (Kim et al., 2017 and 2019; Cho et al., 2021). Alloys and the gaps are unchecked.", "properties": {"barrier for holes": {"bar": "missed, with too few cases, an error in a change of 0.43 eV, against a bar of 0.35 and 0.73 for predicting no change, and an error in a value of 0.58 eV, against a bar of 0.17", "least_change_taken_as_resolved": "0.75 eV"}}, "failed": {"barrier for electrons": "an error in a change of 0.83 eV, against a bar of 0.13 and 0.27 for predicting no change"}}, "warnings": "An alloy is one small ordered cell, the interfaces are undoped, and the atoms don't vibrate. Whether a layer could be grown, or would relax its strain, separate or take another structure, is untested. Each bulk layer keeps a centre of inversion, so a ferroelectric is calculated unpolarised. The superlattice's free planes can polarise. In five junctions with a titanate, barring their moves in the plane changed the r²SCAN line-up by up to 0.05 eV. Relaxed in the DFT code's r²SCAN, eleven alloys' lattice constants lay from 0.1% below to 0.8% above the interpolated ones, so an alloy's strains can be out by that much. Two B cations in equal amounts are in rock-salt order, whose gap may be far from a random alloy's. The layers share an AO plane at one interface and a BO₂ plane at the other, and the barriers are the mean of the two. Those planes leave no charge even where the cations' valences differ, so any electron gas is left out.", "definitions": "The barrier for electrons is the second layer's conduction edge less the first's, and that for holes is the first's valence edge less the second's. Of the four methods, the last is the result, and the only one that the check against measurements speaks of. The substrate only sets the lattice in the plane. Strain is positive under tension, against a lattice that in an alloy is interpolated linearly between calculated ones.", "barriers_from_the_first_layer_into_the_second_eV": {"r²SCAN": {"electrons": -1.657, "holes": -0.304}, "HSE06": {"electrons": -1.643, "holes": -0.241}, "dielectric-dependent hybrid": {"electrons": -1.715, "holes": -0.545}, "that hybrid with spin–orbit coupling": {"electrons": -1.735, "holes": -0.632}}, "calculated_alignment": "straddling (type I)", "layers": [{"material": "LaGaO₃", "is_an_ordered_model_of_an_alloy": false, "strains_along_the_cell_vectors_in_the_plane_percent": [0.82, 0.82], "principal_strains_in_the_plane_percent": [0.82, 0.82], "strain_along_the_growth_percent": -0.77, "mean_bonds_A": {"Ga–O": 1.987}, "mean_B_O_B_angles_degrees": {"in the plane": 160.0, "across the plane": 156.7}, "electronic_permittivity_r2scan": 4.64, "share_of_exact_exchange": 0.216, "orbitals_of_the_edges_r2scan": {"valence": {"O 2p": 0.934, "La 5p": 0.015, "La 5d": 0.038, "La 4f": 0.009}, "conduction": {"O 2s": 0.249, "O 2p": 0.091, "Ga 4s": 0.511, "La 5s": 0.013, "La 6s": 0.073, "La 5d": 0.053, "La 4f": 0.008}}, "gap_eV": {"r²SCAN": 4.275, "HSE06": 5.304, "dielectric-dependent hybrid": 5.691, "that hybrid with spin–orbit coupling": 5.692}, "structure_before_relaxing_A": {"symbols": ["O", "O", "O", "O", "O", "O", "O", "O", "O", "O", "O", "O", "Ga", "Ga", "Ga", "Ga", "La", "La", "La", "La"], "cell": [[5.554, 0.0, 0.0], [0.0, 5.554, 0.0], [0.0, 0.0, 7.752068]], "positions": [[1.24965, 1.52735, -0.193824], [4.02665, 1.24965, 0.193824], [1.52735, 4.30435, -0.193824], [4.30435, 4.02665, 0.193824], [0.277668, 0.0, 1.938017], [2.499332, 2.777, 1.938017], [1.24965, 1.52735, 4.069858], [4.02665, 1.24965, 3.68221], [1.52735, 4.30435, 4.069858], [4.30435, 4.02665, 3.68221], [-0.277668, 0.0, 5.814051], [3.054668, 2.777, 5.814051], [0.0, 0.0, 0.0], [2.777, 2.777, 0.0], [0.0, 0.0, 3.876034], [2.777, 2.777, 3.876034], [2.777, 0.0, 1.938017], [0.0, 2.777, 1.938017], [2.777, 0.0, 5.814051], [0.0, 2.777, 5.814051]]}, "structure_after_relaxing_A": {"symbols": ["O", "O", "O", "O", "O", "O", "O", "O", "O", "O", "O", "O", "Ga", "Ga", "Ga", "Ga", "La", "La", "La", "La"], "cell": [[5.554, 0.0, 0.0], [0.0, 5.554, 0.0], [0.0, 0.0, 7.729929]], "positions": [[1.257843, 1.522674, 7.43843], [4.034843, 1.254326, 0.2915], [1.519157, 4.299674, 7.43843], [4.296157, 4.031326, 0.2915], [0.394025, 0.057185, 1.932482], [2.382975, 2.834185, 1.932482], [1.257843, 1.522674, 4.156464], [4.034843, 1.254326, 3.573465], [1.519157, 4.299674, 4.156464], [4.296157, 4.031326, 3.573465], [5.159975, -0.057185, 5.797447], [3.171025, 2.719815, 5.797447], [0.0, 0.0, 0.0], [2.777, 2.777, 0.0], [0.0, 0.0, 3.864965], [2.777, 2.777, 3.864965], [2.807001, -0.124641, 1.932482], [-0.030001, 2.652359, 1.932482], [2.746999, 0.124641, 5.797447], [0.030001, 2.901641, 5.797447]]}}, {"material": "AgTaO₃", "is_an_ordered_model_of_an_alloy": false, "strains_along_the_cell_vectors_in_the_plane_percent": [0.0, 0.0], "principal_strains_in_the_plane_percent": [0.0, 0.0], "strain_along_the_growth_percent": 0.07, "mean_bonds_A": {"Ta–O": 1.99}, "mean_B_O_B_angles_degrees": {"in the plane": 161.3, "across the plane": 162.3}, "electronic_permittivity_r2scan": 5.93, "share_of_exact_exchange": 0.169, "orbitals_of_the_edges_r2scan": {"valence": {"O 2p": 0.436, "Ag 4d": 0.559}, "conduction": {"Ta 5d": 1.0}}, "gap_eV": {"r²SCAN": 2.314, "HSE06": 3.42, "dielectric-dependent hybrid": 3.431, "that hybrid with spin–orbit coupling": 3.324}, "structure_before_relaxing_A": {"symbols": ["O", "O", "O", "O", "O", "O", "O", "O", "O", "O", "O", "O", "Ta", "Ta", "Ta", "Ta", "Ag", "Ag", "Ag", "Ag"], "cell": [[5.554, 0.0, 0.0], [0.0, 5.554, 0.0], [0.0, 0.0, 7.854]], "positions": [[1.24965, 1.52735, -0.196364], [4.02665, 1.24965, 0.196364], [1.52735, 4.30435, -0.196364], [4.30435, 4.02665, 0.196364], [0.277681, 0.0, 1.9635], [2.499319, 2.777, 1.9635], [1.52735, 1.24965, 4.123364], [4.30435, 1.52735, 3.730636], [1.24965, 4.02665, 4.123364], [4.02665, 4.30435, 3.730636], [-0.277681, 0.0, 5.8905], [3.054681, 2.777, 5.8905], [0.0, 0.0, 0.0], [2.777, 2.777, 0.0], [0.0, 0.0, 3.927], [2.777, 2.777, 3.927], [2.777, 0.0, 1.9635], [0.0, 2.777, 1.9635], [2.777, 0.0, 5.8905], [0.0, 2.777, 5.8905]]}, "structure_after_relaxing_A": {"symbols": ["O", "O", "O", "O", "O", "O", "O", "O", "O", "O", "O", "O", "Ta", "Ta", "Ta", "Ta", "Ag", "Ag", "Ag", "Ag"], "cell": [[5.554, 0.0, 0.0], [0.0, 5.554, 0.0], [0.0, 0.131086, 7.859649]], "positions": [[1.218605, 1.688135, 7.64296], [3.995605, 1.219952, 0.21669], [1.558395, 4.465135, 7.64296], [4.335395, 3.996952, 0.21669], [0.306145, 0.032772, 1.964912], [2.470855, 2.809772, 1.964912], [1.558395, 1.285495, 4.146514], [4.335395, 1.622592, 3.713135], [1.218605, 4.062495, 4.146514], [3.995605, 4.399592, 3.713135], [5.247855, 0.098315, 5.894737], [3.083145, 2.875315, 5.894737], [0.0, -0.0, 0.0], [2.777, 2.777, -0.0], [0.0, 0.065543, 3.929825], [2.777, 2.842543, 3.929825], [2.769594, 0.032772, 1.964912], [0.007406, 2.809772, 1.964912], [2.784406, 0.098315, 5.894737], [-0.007406, 2.875315, 5.894737]]}}], "superlattice": {"thicknesses_A": {"AgTaO₃": 21.6, "LaGaO₃": 25.1}, "atoms_held": [1, 3, 6, 8, 11, 14, 17, 20, 23, 26, 29, 31, 34, 36, 39, 42, 45, 48, 51, 53, 56, 59, 63, 66, 70, 73, 76, 79, 82, 85, 89, 92, 95, 98, 102, 105, 108, 111, 115, 118], "structure_before_relaxing_A": {"symbols": ["O", "O", "O", "O", "O", "O", "O", "O", "O", "O", "O", "O", "O", "O", "O", "O", "O", "O", "O", "O", "O", "O", "O", "O", "O", "O", "O", "O", "O", "O", "O", "O", "O", "Ta", "Ta", "Ta", "Ta", "Ta", "Ta", "Ta", "Ta", "Ta", "Ta", "Ta", "Ag", "Ag", "Ag", "Ag", "Ag", "Ag", "Ag", "Ag", "Ag", "Ag", "Ag", "O", "O", "O", "O", "O", "O", "O", "O", "O", "O", "O", "O", "O", "O", "O", "O", "O", "O", "O", "O", "O", "O", "O", "O", "O", "O", "O", "O", "O", "O", "O", "O", "O", "O", "O", "O", "O", "O", "O", "Ga", "Ga", "Ga", "Ga", "Ga", "Ga", "Ga", "Ga", "Ga", "Ga", "Ga", "Ga", "Ga", "La", "La", "La", "La", "La", "La", "La", "La", "La", "La", "La", "La", "La"], "cell": [[5.554, 0.0, 0.0], [0.0, 5.554, 0.0], [0.0, 0.360487, 46.736304]], "positions": [[1.218605, 1.917535, 46.519615], [1.218605, 1.688135, 7.64296], [1.218605, 1.819221, 15.502609], [3.995605, 1.351038, 8.076339], [3.995605, 1.482124, 15.935988], [1.558395, 4.694535, 46.519615], [1.558395, 4.465135, 7.64296], [1.558395, 4.596221, 15.502609], [4.335395, 4.128038, 8.076339], [4.335395, 4.259124, 15.935988], [0.306145, 0.032772, 1.964912], [0.306145, 0.163858, 9.824561], [0.306145, 0.294944, 17.68421], [2.470855, 2.809772, 1.964912], [2.470855, 2.940858, 9.824561], [2.470855, 3.071944, 17.68421], [1.558395, 1.285495, 4.146514], [1.558395, 1.416581, 12.006163], [1.558395, 1.547667, 19.865812], [4.335395, 1.622592, 3.713135], [4.335395, 1.753678, 11.572784], [4.335395, 1.884764, 19.432433], [1.218605, 4.062495, 4.146514], [1.218605, 4.193581, 12.006163], [1.218605, 4.324667, 19.865812], [3.995605, 4.399592, 3.713135], [3.995605, 4.530678, 11.572784], [3.995605, 4.661764, 19.432433], [5.247855, 0.098315, 5.894737], [5.247855, 0.229401, 13.754386], [3.083145, 2.875315, 5.894737], [3.083145, 3.006401, 13.754386], [3.083145, 3.137487, 21.614035], [0.0, -0.0, -0.0], [0.0, 0.131086, 7.859649], [0.0, 0.262172, 15.719298], [2.777, 2.908086, 7.859649], [2.777, 3.039172, 15.719298], [0.0, 0.065543, 3.929825], [0.0, 0.196629, 11.789474], [0.0, 0.327715, 19.649123], [2.777, 2.842543, 3.929825], [2.777, 2.973629, 11.789474], [2.777, 3.104715, 19.649123], [2.769594, 0.032772, 1.964912], [2.769594, 0.163858, 9.824561], [2.769594, 0.294944, 17.68421], [0.007406, 2.809772, 1.964912], [0.007406, 2.940858, 9.824561], [0.007406, 3.071944, 17.68421], [2.784406, 0.098315, 5.894737], [2.784406, 0.229401, 13.754386], [5.546594, 2.875315, 5.894737], [5.546594, 3.006401, 13.754386], [5.546594, 3.137487, 21.614035], [1.257843, 1.883161, 23.255018], [1.257843, 1.883161, 30.984947], [1.257843, 1.88316, 38.714876], [4.034843, 1.614812, 23.838017], [4.034843, 1.614812, 31.567946], [4.034843, 1.614812, 39.297875], [4.034843, 1.254326, 0.2915], [1.519157, 4.660161, 23.255018], [1.519157, 4.660161, 30.984947], [1.519157, 4.660161, 38.714876], [4.296157, 4.391812, 23.838017], [4.296157, 4.391812, 31.567946], [4.296157, 4.391812, 39.297875], [4.296157, 4.031326, 0.2915], [0.394025, 0.417671, 25.478999], [0.394025, 0.417671, 33.208928], [0.394025, 0.417671, 40.938857], [2.382975, 3.194672, 25.478999], [2.382975, 3.194672, 33.208928], [2.382975, 3.194672, 40.938857], [1.257843, 1.883161, 27.702981], [1.257843, 1.883161, 35.43291], [1.257843, 1.883161, 43.162839], [4.034843, 1.614812, 27.119982], [4.034843, 1.614812, 34.849911], [4.034843, 1.614812, 42.57984], [1.519157, 4.660161, 27.702981], [1.519157, 4.660161, 35.43291], [1.519157, 4.660161, 43.162839], [4.296157, 4.391812, 27.119982], [4.296157, 4.391812, 34.849911], [4.296157, 4.391812, 42.57984], [5.159975, 0.303302, 21.614035], [5.159975, 0.303302, 29.343964], [5.159975, 0.303302, 37.073893], [5.159975, 5.857302, 44.803822], [3.171025, 3.080302, 29.343964], [3.171025, 3.080302, 37.073893], [3.171025, 3.080302, 44.803822], [-0.0, 0.360486, 23.546517], [-0.0, 0.360486, 31.276446], [-0.0, 0.360486, 39.006375], [2.777, 3.137487, 23.546517], [2.777, 3.137486, 31.276446], [2.777, 3.137486, 39.006375], [2.777, 2.777, -0.0], [-0.0, 0.360486, 27.411482], [-0.0, 0.360486, 35.141411], [-0.0, 0.360486, 42.87134], [2.777, 3.137486, 27.411482], [2.777, 3.137486, 35.141411], [2.777, 3.137487, 42.87134], [2.807001, 0.235845, 25.478999], [2.807001, 5.789846, 33.208928], [2.807001, 5.789845, 40.938857], [5.523999, 3.012846, 25.478999], [5.523999, 3.012846, 33.208928], [5.523999, 3.012846, 40.938857], [2.746999, 0.485127, 21.614035], [2.746999, 0.485127, 29.343964], [2.746999, 0.485127, 37.073893], [2.746999, 0.485127, 44.803822], [0.030001, 3.262128, 29.343964], [0.030001, 3.262128, 37.073893], [0.030001, 3.262128, 44.803822]]}, "structure_after_relaxing_A": {"symbols": ["O", "O", "O", "O", "O", "O", "O", "O", "O", "O", "O", "O", "O", "O", "O", "O", "O", "O", "O", "O", "O", "O", "O", "O", "O", "O", "O", "O", "O", "O", "O", "O", "O", "Ta", "Ta", "Ta", "Ta", "Ta", "Ta", "Ta", "Ta", "Ta", "Ta", "Ta", "Ag", "Ag", "Ag", "Ag", "Ag", "Ag", "Ag", "Ag", "Ag", "Ag", "Ag", "O", "O", "O", "O", "O", "O", "O", "O", "O", "O", "O", "O", "O", "O", "O", "O", "O", "O", "O", "O", "O", "O", "O", "O", "O", "O", "O", "O", "O", "O", "O", "O", "O", "O", "O", "O", "O", "O", "O", "Ga", "Ga", "Ga", "Ga", "Ga", "Ga", "Ga", "Ga", "Ga", "Ga", "Ga", "Ga", "Ga", "La", "La", "La", "La", "La", "La", "La", "La", "La", "La", "La", "La", "La"], "cell": [[5.554, 0.0, 0.0], [0.0, 5.554, 0.0], [0.0, 0.360487, 46.736304]], "positions": [[1.290717, 1.807214, 46.378501], [1.218605, 1.688135, 7.64296], [1.222097, 1.819918, 15.522489], [3.995605, 1.351038, 8.076339], [3.999488, 1.484052, 15.949285], [1.45559, 4.609526, 46.371015], [1.558395, 4.465135, 7.64296], [1.557496, 4.593121, 15.476523], [4.335395, 4.128038, 8.076339], [4.340534, 4.258395, 15.926711], [0.389628, 0.038134, 1.999928], [0.306145, 0.163858, 9.824561], [0.317696, 0.238395, 17.680399], [2.422205, 2.799963, 1.966497], [2.470855, 2.940858, 9.824561], [2.463771, 3.127301, 17.681667], [1.547059, 1.299312, 4.179352], [1.558395, 1.416581, 12.006163], [1.636867, 1.51415, 19.863633], [4.335052, 1.608732, 3.693547], [4.335395, 1.753678, 11.572784], [4.392195, 1.924735, 19.366997], [1.232296, 4.084998, 4.173202], [1.218605, 4.193581, 12.006163], [1.293343, 4.384107, 19.959573], [4.025545, 4.391991, 3.685456], [3.995605, 4.530678, 11.572784], [3.9564, 4.745383, 19.522805], [5.216658, 0.098657, 5.909337], [5.247855, 0.229401, 13.754386], [3.085075, 2.879248, 5.894922], [3.083145, 3.006401, 13.754386], [3.123297, 3.074121, 21.565518], [-0.015846, 0.005347, 0.139049], [0.0, 0.131086, 7.859649], [0.014816, 0.273992, 15.709871], [2.777, 2.908086, 7.859649], [2.79637, 3.053991, 15.715937], [0.013721, 0.084024, 3.995776], [0.0, 0.196629, 11.789474], [0.017453, 0.289195, 19.652471], [2.776041, 2.863272, 3.865423], [2.777, 2.973629, 11.789474], [2.8238, 3.051315, 19.648743], [2.821059, 0.069895, 1.943789], [2.769594, 0.163858, 9.824561], [2.774064, 0.280062, 17.647126], [-0.005448, 2.816484, 1.925192], [0.007406, 2.940858, 9.824561], [0.04285, 3.08362, 17.673728], [2.769463, 0.106166, 5.89562], [2.784406, 0.229401, 13.754386], [5.527261, 2.876683, 5.889103], [5.546594, 3.006401, 13.754386], [5.565032, 3.044414, 21.854226], [1.562582, 1.5408, 23.411251], [1.257843, 1.883161, 30.984947], [1.254956, 1.885298, 38.72192], [4.213843, 1.749291, 23.871233], [4.034843, 1.614812, 31.567946], [4.032998, 1.61266, 39.300134], [4.046599, 1.249747, 0.152724], [1.328359, 4.409531, 23.289258], [1.519157, 4.660161, 30.984947], [1.521058, 4.661404, 38.720628], [4.046251, 4.609108, 23.774607], [4.296157, 4.391812, 31.567946], [4.295807, 4.389461, 39.299997], [4.304209, 4.031504, 0.149593], [0.35522, 0.296837, 25.496919], [0.394025, 0.417671, 33.208928], [0.388394, 0.411563, 40.929976], [2.407853, 3.178669, 25.496561], [2.382975, 3.194672, 33.208928], [2.387406, 3.19159, 40.93984], [1.255471, 1.886835, 27.670775], [1.257843, 1.883161, 35.43291], [1.261978, 1.862651, 43.144435], [4.039063, 1.613288, 27.140121], [4.034843, 1.614812, 34.849911], [4.04078, 1.613003, 42.591409], [1.538107, 4.671706, 27.71552], [1.519157, 4.660161, 35.43291], [1.503134, 4.646612, 43.148135], [4.315667, 4.370821, 27.147575], [4.296157, 4.391812, 34.849911], [4.289447, 4.39373, 42.594517], [5.259413, 0.453205, 21.564311], [5.165451, 0.307312, 29.349647], [5.159975, 0.303302, 37.073893], [5.195763, 5.875956, 44.800381], [3.167786, 3.071402, 29.351588], [3.171025, 3.080302, 37.073893], [3.142025, 3.082019, 44.804908], [0.011864, 0.326244, 23.567373], [0.0, 0.360486, 31.276446], [-0.002016, 0.359566, 38.999956], [2.776291, 3.069446, 23.569687], [2.777, 3.137486, 31.276446], [2.777264, 3.136623, 39.00358], [2.761746, 2.798478, 0.068783], [-0.006703, 0.367961, 27.416448], [0.0, 0.360486, 35.141411], [0.004369, 0.350718, 42.850953], [2.788153, 3.149047, 27.417666], [2.777, 3.137486, 35.141411], [2.767115, 3.132095, 42.875439], [2.777875, 0.313765, 25.519309], [2.807001, 5.789846, 33.208928], [2.803661, 5.788869, 40.933204], [5.538632, 3.108405, 25.431993], [5.523999, 3.012846, 33.208928], [5.525348, 3.012398, 40.933481], [2.773726, 0.213924, 21.835272], [2.749846, 0.490934, 29.349433], [2.746999, 0.485127, 37.073893], [2.756253, 0.467211, 44.782481], [0.032324, 3.262868, 29.325933], [0.030001, 3.262128, 37.073893], [-0.001157, 3.226258, 44.782612]]}}, "run_times": ["r²SCAN relaxation of a strained layer in the DFT code, 4 runs (20 atoms): 20 to 115 s each on 16 vCPUs (AMD EPYC, Intel Xeon).", "r²SCAN bands and permittivity of a strained layer in the DFT code, 2 runs (20 atoms): 106 to 118 s each on 16 vCPUs (Intel Xeon).", "r²SCAN, HSE06, dielectric-dependent hybrid and spin–orbit levels of a strained layer in the DFT code, 2 runs (20 atoms): 158 to 246 s each on 16 vCPUs (AMD EPYC, Intel Xeon).", "r²SCAN relaxation of the superlattice (120 atoms): 477 s on 16 vCPUs (Intel Xeon)."]}